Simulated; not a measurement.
{"formula": "Ti4V2Ga3", "space_group": "C2/m", "property": "orbital make-up of the electronic states", "method": {"name": "r²SCAN, with Löwdin's projections of the states", "program": "our DFT code", "known_error": "In our tests on 61 crystals, our DFT code and VASP agreed within 0.05 eV on a centre and 1 point on a share nine times in ten, but another choice of orbitals often changes a share by 10 to 60% of itself, and typically moves a centre by 0.1 eV, or by 0.3 for an early metal's d and 0.7 for a metal's p."}, "notes": ["Our DFT code projects the states on free atoms' orbitals, made orthogonal by Löwdin's method, and our own script averages over energy, so counts and shares are approximate.", "A shell's centre is the mean energy of the middle 80% of its filled states, over all its element's atoms, and its marks are the means around their 10% and 90% points. Its count includes its share of the bonds, so a formally empty shell has one too.", "Energies are from the Fermi level, and states are counted down to −17 eV. A shell may have gaps between its marks, so its centre is a mean and needn't be a level. Weight in a distant band can pull a mark far out, and the centre too.", "Densities of states are of both spins, and are converged to about 5%, except beside narrow peaks and in dips. Those at the Fermi level are averaged over about 0.1 eV, so beside a steep edge they take in its tail.", "The rest of the states lies in shells that aren't named, such as most elements' outer s, or in no orbital, as between the atoms. Most metals' empty p shells aren't projected on, so their neighbours' counts and shares take in part of that weight."], "caution": "The crystal's structure or ground state is in some doubt; see the notes after the results.", "structure": {"cell": {"a": 13.349, "b": 3.212, "c": 6.994, "beta": 111.32}, "sites": [["Ti", "4i", 0.2062, 0, 0.319], ["Ti", "4i", 0.4585, 0, 0.6665], ["V", "4i", 0.3307, 0, 0.007], ["Ga", "2a", 0, 0, 0], ["Ga", "4i", 0.1325, 0, 0.6685]], "relaxed_in": "r²SCAN", "starting_structure": "a calculated one from the Alexandria database"}, "values": {"filled_shells": {"Ti 3d": {"electrons_per_atom": 2.9, "centre_eV": -1.43, "lower_mark_eV": -3.9, "upper_mark_eV": -0.4}, "V 3d": {"electrons_per_atom": 3.9, "centre_eV": -1.48, "lower_mark_eV": -3.4, "upper_mark_eV": -0.5}, "Ga 4s": {"electrons_per_atom": 1.2, "centre_eV": -6.89, "lower_mark_eV": -8.6, "upper_mark_eV": -3.6}, "Ga 4p": {"electrons_per_atom": 2.6, "centre_eV": -2.7, "lower_mark_eV": -5.7, "upper_mark_eV": -0.9}}, "states_at_the_fermi_level_per_eV_per_atom": 0.71, "mean_states_per_eV_per_atom_in_ranges_from_the_fermi_level": {"−1.5 to 0 eV": 1.05, "−0.3 to 0 eV": 0.49, "0 to 0.3 eV": 0.91, "0 to 1.5 eV": 0.93}, "shares_at_the_fermi_level_percent": {"Ti 3d": 61, "V 3d": 26, "Ga 4p": 7, "Ga 4s": 1, "the rest": 5}, "states_at_the_fermi_level_per_eV_per_atom_of_its_element": {"Ti 3d": 0.98, "V 3d": 0.83, "Ga 4s": 0.015, "Ga 4p": 0.14}}, "ground_state": {"method": "r²SCAN", "program": "our DFT code", "energy_above_hull_meV_per_atom": 106, "magnetic_order": "antiferromagnetic"}, "notes_on_the_results": {"notes": ["Within 1.5 eV of the Fermi level the density of states, per eV and atom and averaged over about 0.1 eV, is highest (1.61) at −0.80 eV. It stays above half of that from −1.63 to −0.38 eV, which reaches beyond those 1.5 eV. Within 1.5 eV of the Fermi level it is lowest (0.44) at −0.15 eV.", "The remaining notes are on the crystal's structure and ground state.", "Only some starts reach its moments, and DFT often gives such a metal moments that the real one lacks, so this one's may not be real."]}, "run_times": {"this_property": ["Our DFT code, r²SCAN single point with density of states (9 atoms, 726 k-points, 4,410-point k-mesh for the density of states, spin-polarised): 11 min on 16 vCPUs (Intel Xeon)."]}}